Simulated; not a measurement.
{"formula": "BaAg2SnSe4", "space_group": "I222", "property": "Bader charges", "method": {"name": "r²SCAN+rVV10, with Bader's analysis of the density", "program": "our DFT code", "known_error": "In our tests on over 100 crystals, our DFT code's and VASP's mean charges of an element differed by 0.01 e in the median, and by about 0.3 e at most, in perchlorates, where our DFT code's match a calculation with all the electrons."}, "notes": ["A Bader charge is not an oxidation state: in a salt it's usually smaller, and in an alloy it also counts how the atoms share the space.", "Our own script averages the atoms' charges, and gives any maximum of the density on a bond between two like atoms of a non-metal or metalloid to those atoms.", "The values leave out spin–orbit coupling.", "The remaining notes are on the crystal's structure and ground state.", "r²SCAN+rVV10 puts Cu's and Ag's filled d levels too high, so such a compound's gap is typically 0.6 to 1.1 eV too narrow, and can close."], "values": {"mean_charges_e": {"Ag": 0.28, "Ba": 1.5, "Sn": 1.28, "Se": -0.84}, "mean_basin_volumes_Å3": {"Ag": 22.6, "Ba": 27.6, "Sn": 19.7, "Se": 32.4}}, "structure": {"cell": {"a": 7.141, "b": 7.471, "c": 8.331}, "sites": [["Ag", "4i", 0, 0, 0.3207], ["Ba", "2b", 0.5, 0, 0], ["Sn", "2d", 0, 0.5, 0], ["Se", "8k", 0.2051, 0.3021, 0.174]], "relaxed_in": "r²SCAN+rVV10", "starting_structure": "a measured one from the Crystallography Open Database"}, "ground_state": {"method": "r²SCAN+rVV10", "program": "our DFT code", "energy_above_hull_meV_per_atom": 0, "magnetic_order": "none"}, "run_times": {"this_property": ["Our DFT code, r²SCAN+rVV10 single point with Bader charges (8 atoms, 192 k-points): 26 s on 4 vCPUs (AMD EPYC)."]}}